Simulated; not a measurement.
{"formula": "MnGe2Te2F2", "space_group": "P-4m2", "property": "altermagnetism and spin splitting", "method": {"name": "r²SCAN", "program": "dft", "known_error": "Its classing of a given order agreed with a second analysis for all 137 antiferromagnets in our tests, so it is as sure as the calculated order and structure."}, "notes": ["In the calculated order, spins are opposed in all of the Mn–Mn pairs at 3.94 Å and in none at 5.57 Å. The real crystal's pattern can be another.", "The values leave out spin–orbit coupling.", "The remaining notes are on the crystal's structure and ground state.", "r²SCAN can choose the wrong magnetic order, or give one to a crystal that really has none."], "caution": "The crystal's structure or ground state is in some doubt; see the notes after the results.", "structure": {"cell": {"a": 3.936, "c": 9.434}, "sites": [["Mn", "1a", 0, 0, 0], ["Ge", "2g", 0, 0.5, 0.3561], ["Te", "2g", 0, 0.5, 0.8032], ["F", "1c", 0.5, 0.5, 0.5], ["F", "1d", 0, 0, 0.5]], "relaxed_in": "r²SCAN", "starting_structure": "a calculated one from the Open Quantum Materials Database"}, "values": {"is_altermagnet": false, "largest_spin_moment_within_a_sphere_μB": 4.25}, "ground_state": {"method": "r²SCAN", "program": "dft", "energy_above_hull_meV_per_atom": 435, "magnetic_order": "antiferromagnetic"}, "notes_on_the_results": {"notes": ["It isn't an altermagnet, since a translation takes one spin's atoms to the other's, which makes the two spins' bands the same at every k-point. None of the orders that were searched is one.", "The remaining notes are on the crystal's structure and ground state.", "Without a U, the gap in r²SCAN of a compound with moments on an open d shell can be several times too narrow."]}}